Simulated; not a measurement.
{"material": "amorphous GeO₂ on monolayer WS₂", "family": "amorphous insulators on monolayer channels", "design": {"channel": "WS2", "host": "Ge", "guest": null, "share": 0.3, "nitrogen": 0}, "what": "one periodic stack of amorphous GeO₂ and monolayer WS₂, with two interfaces", "formula": "W12Ge42H8O88S24", "method": "A stack is periodic, with one perfect trigonal prismatic sheet of 12 formula units between the two faces of a film of the insulator. The film was melted and quenched alone by the learned potential PET-MAD, with every mass set to 25 u, and four hydrogens on each face, which extra anions balance (two H₂O in an oxide). Restraints kept it within 21 Å, the anions apart, and each hydrogen on an anion near its face. That potential, with D3's dispersion, laid the sheet on the film and set the stack's height. Then r²SCAN+rVV10 relaxed its atoms for up to about eight steps at Γ, and r²SCAN at one other k-point lined up the sheet and the film's middle by the potentials at their atoms. The insulator's edges are medians over 6 cells of the glass alone, which PET-MAD quenched and r²SCAN relaxed. They are from PBE0 with 1/ε∞ of exact exchange, in one snapshot of PET-MAD's zero-point and 300 K vibrations. The sheet is cut from the 2H crystal, as r²SCAN+rVV10 relaxes that. Its edges are the free sheet's in HSE06, each moved as spin–orbit coupling moves r²SCAN's. The code is our DFT code, but for the crystal, the spin–orbit shifts and the glass's ε∞, which are VASP's.", "check_against_measurements": {"summary": "This method failed its check, against 20 barriers for holes by photoemission on MoS₂ and WS₂ of one or more layers. A change of insulator was 1.31 eV off (root mean square), where 0.5 was allowed and predicting no change gives 1.28. The values were 1.0 eV off, and the worst, one each of TiO₂ and ZnO, 2.5 eV. Three changes of channel on silica were 0.95 eV off, against 0.57. Six conduction edges by internal photoemission were from 0.4 eV too low to 1.4 eV too high. These figures are from before hydrogen was tethered to the anions in the melt. The channel's gap, which the barrier for electrons subtracts, is unchecked, as are the density, the permittivity and the bonds.", "properties": {}}, "caveats": ["The barriers rest on the dipoles of the film's faces, which the potential and the assumed amount of hydrogen set, and the standard errors leave that out. The potential feels no long-range field, and nothing keeps a film unpolarised. So a stack's barriers are for the film's middle, between faces whose own can differ by 2 eV. An insulator that is grown on a sheet may meet it quite differently, and its screening of the sheet's gap isn't included.", "A stack has a gap if r²SCAN gives it over 0.3 eV at its one k-point. The others are averaged in, and the mean is unsound if they are the majority.", "By our own rule, a cell is partly crystallised if its cations' strongest Bragg peak is over half a perfect crystal's. Glassy ones have 0.15 to 0.4 of it, and some lie between.", "The hybrid's gaps of these glasses can miss those of real films by about 2 eV either way. Silica's is 9.9 eV against a measured 8.9 (Afanas'ev and Stesmans, 2000).", "The quick quench leaves defects in some films, such as molecules of water, or silicon with under four anions."], "this_stack": {"electron_barrier_ev": -0.243, "hole_barrier_ev": 4.798, "r2scan_gap_at_one_k_point_ev": 1.332}, "mean_of_all_stacks": {"electron_barrier_ev": 0.341, "hole_barrier_ev": 4.214, "percent_with_a_gap": 100.0}, "partly_crystallised": false, "strongest_bragg_peak_of_the_cations": 0.238, "closest_pair_across_without_hydrogen": {"atoms": "S–O", "angstrom": 3.1}, "hydrogens_on_no_anion": 0, "quench_ps": 15.3, "structure_from_learned_potential": {"lattice_angstrom": [[10.97, 0.0, 0.0], [-5.485, 9.5, 0.0], [0.0, 0.0, 28.188]], "sites_fractional": [["W", 0.1959, 0.6608, 0.0567], ["S", 0.8619, 0.3274, 0.0014], ["S", 0.8621, 0.3282, 0.1121], ["W", 0.3619, 0.994, 0.0571], ["S", 0.03, 0.6618, 0.002], ["S", 0.0288, 0.6592, 0.1119], ["W", 0.1954, 0.1604, 0.0571], ["S", 0.8618, 0.8269, 0.0023], ["S", 0.8615, 0.8265, 0.113], ["W", 0.3615, 0.4933, 0.0568], ["S", 0.0282, 0.1595, 0.0018], ["S", 0.0295, 0.1618, 0.1126], ["W", 0.5283, 0.8272, 0.0575], ["S", 0.1952, 0.4938, 0.0013], ["S", 0.195, 0.4942, 0.1119], ["W", 0.5287, 0.3279, 0.0564], ["S", 0.1955, 0.9938, 0.0021], ["S", 0.1958, 0.9943, 0.1128], ["W", 0.6948, 0.6603, 0.0574], ["S", 0.3611, 0.3269, 0.0012], ["S", 0.3626, 0.3274, 0.1119], ["W", 0.8619, 0.9937, 0.0577], ["S", 0.5286, 0.6611, 0.0018], ["S", 0.5271, 0.6596, 0.1124], ["W", 0.6951, 0.1609, 0.0571], ["S", 0.3633, 0.8278, 0.0019], ["S", 0.3609, 0.8271, 0.1124], ["W", 0.8617, 0.4942, 0.0566], ["S", 0.5284, 0.16, 0.0014], ["S", 0.5286, 0.1621, 0.1121], ["W", 0.029, 0.8274, 0.0574], ["S", 0.6961, 0.4957, 0.0013], ["S", 0.6954, 0.494, 0.1123], ["W", 0.0285, 0.327, 0.0568], ["S", 0.6953, 0.9936, 0.0021], ["S", 0.6946, 0.9945, 0.1128], ["Ge", 0.1811, 0.9703, 0.7937], ["O", 0.8568, 0.3877, 0.8166], ["O", 0.2443, 0.1311, 0.5095], ["Ge", 0.8268, 0.8148, 0.5738], ["O", 0.9131, 0.7179, 0.5689], ["Ge", 0.076, 0.7784, 0.7133], ["O", 0.1209, 0.7385, 0.2948], ["O", 0.4963, 0.524, 0.395], ["O", 0.0697, 0.7366, 0.653], ["O", 0.6843, 0.7712, 0.6815], ["Ge", 0.6393, 0.1153, 0.7033], ["O", 0.8267, 0.2815, 0.4236], ["O", 0.081, 0.4395, 0.5278], ["Ge", 0.8118, 0.9767, 0.6714], ["Ge", 0.2962, 0.4, 0.7186], ["O", 0.9383, 0.6324, 0.9037], ["O", 0.9212, 0.5006, 0.2431], ["O", 0.3137, 0.4403, 0.2059], ["O", 0.8696, 0.9994, 0.731], ["Ge", 0.7462, 0.4454, 0.7917], ["O", 0.9214, 0.7804, 0.727], ["Ge", 0.7521, 0.6417, 0.7101], ["O", 0.8585, 0.9251, 0.5233], ["Ge", 0.7315, 0.9136, 0.4842], ["O", 0.4805, 0.2848, 0.3575], ["Ge", 0.5065, 0.1393, 0.6151], ["Ge", 0.0854, 0.5072, 0.585], ["Ge", 0.5451, 0.0005, 0.5316], ["Ge", 0.9108, 0.6282, 0.6207], ["O", 0.8092, 0.8598, 0.8242], ["Ge", 0.2644, 0.867, 0.5814], ["Ge", 0.295, 0.1867, 0.3557], ["O", 0.6336, 0.6328, 0.7556], ["O", 0.7782, 0.5007, 0.7335], ["Ge", 0.4996, 0.6971, 0.6794], ["O", 0.8449, 0.7066, 0.2838], ["Ge", 0.4973, 0.9215, 0.3601], ["Ge", 0.7937, 0.0487, 0.2973], ["O", 0.6207, 0.1422, 0.5697], ["O", 0.8829, 0.9226, 0.6236], ["O", 0.6294, 0.7417, 0.4604], ["O", 0.6018, 0.6141, 0.2219], ["O", 0.7856, 0.2191, 0.7387], ["Ge", 0.2395, 0.4982, 0.4975], ["O", 0.9147, 0.1528, 0.8171], ["Ge", 0.508, 0.1276, 0.7959], ["O", 0.4111, 0.2188, 0.596], ["O", 0.4731, 0.7609, 0.3808], ["O", 0.3476, 0.3925, 0.777], ["Ge", 0.2434, 0.4439, 0.3214], ["Ge", 0.5003, 0.894, 0.2484], ["O", 0.1609, 0.9468, 0.5825], ["Ge", 0.1986, 0.6341, 0.406], ["Ge", 0.1651, 0.8574, 0.3419], ["Ge", 0.5565, 0.4051, 0.4046], ["Ge", 0.0656, 0.7999, 0.8857], ["O", 0.7184, 0.7666, 0.3574], ["O", 0.6349, 0.1038, 0.8267], ["O", 0.4331, 0.9151, 0.3033], ["O", 0.6511, 0.9831, 0.6723], ["O", 0.7582, 0.5898, 0.6509], ["O", 0.4089, 0.7288, 0.2227], ["O", 0.2789, 0.6429, 0.4599], ["O", 0.1213, 0.4327, 0.2781], ["O", 0.4916, 0.0481, 0.7407], ["Ge", 0.9188, 0.0104, 0.789], ["Ge", 0.2473, 0.6282, 0.7487], ["O", 0.9218, 0.4817, 0.6023], ["O", 0.4092, 0.5632, 0.2992], ["Ge", 0.6872, 0.6814, 0.8138], ["O", 0.4472, 0.7197, 0.6225], ["Ge", 0.8664, 0.4383, 0.3951], ["O", 0.1939, 0.4998, 0.3716], ["O", 0.67, 0.9205, 0.2595], ["Ge", 0.4372, 0.5875, 0.2372], ["Ge", 0.2957, 0.2467, 0.4633], ["Ge", 0.2409, 0.1279, 0.5711], ["O", 0.1465, 0.4315, 0.6257], ["O", 0.8034, 0.003, 0.4282], ["O", 0.0968, 0.0686, 0.799], ["O", 0.7389, 0.4865, 0.4048], ["O", 0.877, 0.4165, 0.3346], ["O", 0.0207, 0.581, 0.4163], ["O", 0.3439, 0.0493, 0.8232], ["O", 0.9205, 0.9991, 0.308], ["O", 0.3773, 0.5486, 0.5376], ["O", 0.0276, 0.9307, 0.9052], ["O", 0.1123, 0.6651, 0.7459], ["O", 0.2213, 0.2754, 0.3264], ["Ge", 0.7174, 0.1015, 0.419], ["Ge", 0.5038, 0.6905, 0.569], ["O", 0.2916, 0.6165, 0.8075], ["O", 0.2289, 0.3616, 0.4631], ["O", 0.3656, 0.9307, 0.5267], ["O", 0.2015, 0.6889, 0.5753], ["O", 0.3921, 0.9568, 0.6257], ["O", 0.4812, 0.3262, 0.4587], ["O", 0.272, 0.4033, 0.8725], ["Ge", 0.5896, 0.7055, 0.4004], ["O", 0.0291, 0.7828, 0.2064], ["O", 0.6517, 0.6746, 0.5718], ["O", 0.7623, 0.5785, 0.8312], ["O", 0.9182, 0.1613, 0.6538], ["O", 0.1357, 0.196, 0.5871], ["O", 0.2025, 0.2472, 0.685], ["Ge", 0.9746, 0.6774, 0.2568], ["O", 0.4943, 0.0127, 0.2089], ["O", 0.6727, 0.0522, 0.4853], ["O", 0.2651, 0.8091, 0.3803], ["O", 0.4067, 0.7437, 0.7192], ["Ge", 0.9456, 0.3902, 0.2829], ["O", 0.2235, 0.1413, 0.4123], ["O", 0.0812, 0.8105, 0.8234], ["O", 0.1756, 0.46, 0.7243], ["O", 0.6965, 0.0428, 0.3489], ["Ge", 0.8024, 0.2131, 0.8007], ["O", 0.5313, 0.6237, 0.8454], ["O", 0.5697, 0.3081, 0.7952], ["O", 0.5331, 0.0378, 0.4079], ["O", 0.2017, 0.9459, 0.7334], ["O", 0.6124, 0.2224, 0.6632], ["O", 0.5788, 0.8566, 0.538], ["Ge", 0.3609, 0.5075, 0.8238], ["O", 0.851, 0.21, 0.2687], ["O", 0.2247, 0.8362, 0.9121], ["O", 0.4421, 0.5155, 0.684], ["Ge", 0.8766, 0.8299, 0.3295], ["O", 0.2614, 0.0338, 0.3249], ["Ge", 0.0942, 0.2543, 0.6394], ["O", 0.0078, 0.8356, 0.3663], ["H", 0.2201, 0.4216, 0.2138], ["H", 0.6691, 0.6496, 0.2478], ["H", 0.4991, 0.0921, 0.2254], ["H", 0.9516, 0.7814, 0.1895], ["H", 0.8638, 0.5946, 0.8797], ["H", 0.3021, 0.8941, 0.8913], ["H", 0.9478, 0.9217, 0.8876], ["H", 0.1896, 0.3182, 0.862]]}, "structure_after_r2scan": {"lattice_angstrom": [[10.97, 0.0, 0.0], [-5.485, 9.5, 0.0], [0.0, 0.0, 28.188]], "sites_fractional": [["W", 0.2423, 0.6555, 0.0545], ["S", 0.9084, 0.3219, 0.9989], ["S", 0.9086, 0.322, 0.1104], ["W", 0.4091, 0.9887, 0.0549], ["S", 0.0756, 0.6551, 0.9992], ["S", 0.0756, 0.6544, 0.1103], ["W", 0.2421, 0.1553, 0.055], ["S", 0.9079, 0.8216, 0.9998], ["S", 0.9084, 0.8212, 0.1106], ["W", 0.4082, 0.4882, 0.0546], ["S", 0.0752, 0.1549, 0.9992], ["S", 0.0757, 0.1562, 0.1107], ["W", 0.5754, 0.8218, 0.0548], ["S", 0.2419, 0.4885, 0.9988], ["S", 0.2414, 0.4889, 0.1099], ["W", 0.5752, 0.3219, 0.0548], ["S", 0.2427, 0.9892, 0.9995], ["S", 0.2425, 0.9887, 0.1107], ["W", 0.7411, 0.6543, 0.055], ["S", 0.4083, 0.3215, 0.999], ["S", 0.4088, 0.3221, 0.1105], ["W", 0.9088, 0.989, 0.0552], ["S", 0.5752, 0.6549, 0.999], ["S", 0.574, 0.6546, 0.1104], ["W", 0.742, 0.1553, 0.0547], ["S", 0.4094, 0.8224, 0.999], ["S", 0.4087, 0.8217, 0.1103], ["W", 0.9084, 0.4885, 0.0546], ["S", 0.5753, 0.1553, 0.9991], ["S", 0.5758, 0.1557, 0.1104], ["W", 0.0758, 0.8218, 0.0549], ["S", 0.7415, 0.4886, 0.9991], ["S", 0.7419, 0.4881, 0.1106], ["W", 0.075, 0.3219, 0.0545], ["S", 0.7425, 0.9885, 0.9992], ["S", 0.7416, 0.9887, 0.1106], ["Ge", 0.1684, 0.9763, 0.7916], ["O", 0.8481, 0.3909, 0.817], ["O", 0.2535, 0.1447, 0.5114], ["Ge", 0.8132, 0.8203, 0.5746], ["O", 0.896, 0.7199, 0.5678], ["Ge", 0.0712, 0.788, 0.7101], ["O", 0.107, 0.7348, 0.3032], ["O", 0.4873, 0.5372, 0.3963], ["O", 0.0607, 0.7436, 0.6485], ["O", 0.6714, 0.7701, 0.6796], ["Ge", 0.6205, 0.1045, 0.708], ["O", 0.8004, 0.3057, 0.4372], ["O", 0.0653, 0.435, 0.5278], ["Ge", 0.7962, 0.9741, 0.6733], ["Ge", 0.2857, 0.4005, 0.7175], ["O", 0.9366, 0.6543, 0.9036], ["O", 0.9031, 0.4971, 0.251], ["O", 0.3143, 0.4274, 0.2125], ["O", 0.8325, 0.9873, 0.7348], ["Ge", 0.7383, 0.448, 0.7914], ["O", 0.9169, 0.793, 0.7212], ["Ge", 0.7461, 0.6472, 0.7102], ["O", 0.8392, 0.9361, 0.5262], ["Ge", 0.7106, 0.9186, 0.4864], ["O", 0.4632, 0.2973, 0.3542], ["Ge", 0.4768, 0.1266, 0.6229], ["Ge", 0.0666, 0.5034, 0.5845], ["Ge", 0.5135, 0.9912, 0.5381], ["Ge", 0.8941, 0.628, 0.619], ["O", 0.7986, 0.8558, 0.8258], ["Ge", 0.228, 0.8574, 0.589], ["Ge", 0.279, 0.1898, 0.3559], ["O", 0.6271, 0.6382, 0.7548], ["O", 0.7834, 0.5164, 0.7349], ["Ge", 0.4873, 0.6969, 0.6791], ["O", 0.8356, 0.7011, 0.285], ["Ge", 0.5269, 0.9462, 0.3553], ["Ge", 0.784, 0.0483, 0.2848], ["O", 0.5934, 0.1233, 0.5795], ["O", 0.8714, 0.9249, 0.6249], ["O", 0.6347, 0.7523, 0.4592], ["O", 0.5987, 0.6223, 0.2263], ["O", 0.7677, 0.2138, 0.7421], ["Ge", 0.2248, 0.4974, 0.4975], ["O", 0.8957, 0.1477, 0.8203], ["Ge", 0.4945, 0.1294, 0.7979], ["O", 0.392, 0.2141, 0.6013], ["O", 0.4777, 0.7908, 0.3873], ["O", 0.3392, 0.395, 0.7755], ["Ge", 0.2366, 0.453, 0.3249], ["Ge", 0.4718, 0.8872, 0.2462], ["O", 0.1361, 0.9497, 0.5833], ["Ge", 0.1862, 0.6456, 0.408], ["Ge", 0.1507, 0.8629, 0.3474], ["Ge", 0.5462, 0.4157, 0.4007], ["Ge", 0.0767, 0.8095, 0.8825], ["O", 0.7049, 0.7772, 0.3534], ["O", 0.6205, 0.1137, 0.8323], ["O", 0.4221, 0.9054, 0.3053], ["O", 0.6357, 0.9818, 0.6725], ["O", 0.7451, 0.5873, 0.6512], ["O", 0.3855, 0.714, 0.2261], ["O", 0.2595, 0.6452, 0.463], ["O", 0.1187, 0.45, 0.2822], ["O", 0.477, 0.0289, 0.7472], ["Ge", 0.9001, 0.0075, 0.7909], ["Ge", 0.2343, 0.6279, 0.7476], ["O", 0.9026, 0.4809, 0.6003], ["O", 0.4056, 0.5636, 0.3034], ["Ge", 0.6735, 0.6795, 0.8143], ["O", 0.4333, 0.7222, 0.6224], ["Ge", 0.8522, 0.4405, 0.3949], ["O", 0.1982, 0.5166, 0.3759], ["O", 0.6508, 0.9358, 0.2463], ["Ge", 0.4302, 0.5844, 0.2408], ["Ge", 0.2935, 0.2535, 0.4635], ["Ge", 0.2278, 0.1311, 0.5723], ["O", 0.1248, 0.4289, 0.6264], ["O", 0.7855, 0.0273, 0.4341], ["O", 0.0811, 0.0723, 0.7942], ["O", 0.7276, 0.4958, 0.3939], ["O", 0.8657, 0.3667, 0.342], ["O", 0.005, 0.5863, 0.4139], ["O", 0.3284, 0.0645, 0.8227], ["O", 0.9043, 0.9894, 0.2947], ["O", 0.3617, 0.5442, 0.5381], ["O", 0.077, 0.9638, 0.901], ["O", 0.1022, 0.6679, 0.7403], ["O", 0.1973, 0.2781, 0.3318], ["Ge", 0.6991, 0.1264, 0.4313], ["Ge", 0.4869, 0.6869, 0.5693], ["O", 0.2722, 0.6122, 0.8067], ["O", 0.2198, 0.3629, 0.4634], ["O", 0.3366, 0.9278, 0.5348], ["O", 0.1835, 0.6849, 0.5757], ["O", 0.3534, 0.9465, 0.6341], ["O", 0.4787, 0.3365, 0.4558], ["O", 0.2572, 0.3976, 0.8706], ["Ge", 0.5848, 0.7187, 0.3995], ["O", 0.0507, 0.7855, 0.2124], ["O", 0.6387, 0.6783, 0.5719], ["O", 0.7432, 0.5728, 0.8325], ["O", 0.9061, 0.1589, 0.6572], ["O", 0.1228, 0.202, 0.586], ["O", 0.1917, 0.2477, 0.6838], ["Ge", 0.9716, 0.6771, 0.2609], ["O", 0.4372, 0.9949, 0.2105], ["O", 0.635, 0.0537, 0.4901], ["O", 0.2446, 0.8203, 0.3886], ["O", 0.3968, 0.7428, 0.7196], ["Ge", 0.9382, 0.3852, 0.2853], ["O", 0.2189, 0.1429, 0.4142], ["O", 0.0706, 0.8135, 0.8193], ["O", 0.1647, 0.4603, 0.7227], ["O", 0.7068, 0.0437, 0.3398], ["Ge", 0.7871, 0.2128, 0.8044], ["O", 0.5152, 0.6262, 0.8433], ["O", 0.5624, 0.3091, 0.7882], ["O", 0.5429, 0.0697, 0.399], ["O", 0.196, 0.9543, 0.7311], ["O", 0.5819, 0.2106, 0.671], ["O", 0.5528, 0.8494, 0.5361], ["Ge", 0.3448, 0.5059, 0.8228], ["O", 0.861, 0.2168, 0.2607], ["O", 0.2319, 0.8187, 0.9021], ["O", 0.4299, 0.5154, 0.682], ["Ge", 0.8642, 0.8348, 0.3259], ["O", 0.2476, 0.0362, 0.3262], ["Ge", 0.0792, 0.2534, 0.6396], ["O", 0.9926, 0.8529, 0.3665], ["H", 0.2237, 0.4196, 0.2075], ["H", 0.6625, 0.6422, 0.2528], ["H", 0.3415, 0.9754, 0.2136], ["H", 0.9875, 0.7757, 0.1867], ["H", 0.8609, 0.6134, 0.8801], ["H", 0.3132, 0.9069, 0.8933], ["H", 0.9824, 0.9477, 0.9035], ["H", 0.1907, 0.3035, 0.8599]]}, "definitions": "The barrier for holes is the channel's valence edge less the insulator's, and that for electrons is the insulator's conduction edge less the channel's. By our own rule, the glass's valence edge passes over one filled level for every 20 anions, which in oxides usually puts it 0.2 to 0.7 eV under the highest, and with nitrogen can put it further. Its conduction edge passes over up to as many empty levels that are spread over fewer than ten atoms.", "run_times": ["r²SCAN and HSE06 on the channel in our DFT code, 2 runs (3 to 12 atoms): 22 to 28 s each on 16 vCPUs (AMD EPYC, Intel Xeon).", "melt, quench and vibrations of the glass with PET-MAD, 6 runs (114 atoms): 2,234 to 2,953 s each on 4 vCPUs (AMD EPYC).", "r²SCAN relaxation of the glass in our DFT code, 6 runs (114 atoms): 148 to 634 s each on 16 vCPUs (AMD EPYC, Intel Xeon).", "levels of the glass in our DFT code, once with HSE06 and twice with dielectric-dependent PBE0, 6 runs (114 atoms): 408 to 4,064 s each on 16 vCPUs (AMD EPYC, Intel Xeon).", "melt and quench of the film with PET-MAD, 16 runs (138 atoms): 2,166 to 3,931 s each on 4 vCPUs (AMD EPYC).", "relaxation of the sheet on the film with PET-MAD and D3, 16 runs (174 atoms): 243 to 944 s each on 4 vCPUs (AMD EPYC, Intel Xeon).", "r²SCAN+rVV10 relaxation of the stack in our DFT code, 16 runs (174 atoms): 64 to 378 s each on 16 vCPUs (AMD EPYC, Intel Xeon)."]}